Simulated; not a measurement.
{"formula": "Ca2SiO4", "space_group": "P2_1/c", "property": "point defect", "of": {"defect": "Ca vacancy", "site": ["Ca", "4e", 0.2952, 0.6562, 0.5688]}, "method": {"name": "r²SCAN supercell at one k-point, searched from several starting structures in PBEsol, corrected for its size, and set against HSE06's band edges", "program": "VASP 6.6.1, with our DFT code for the band edges and the permittivity, and pydefect 0.10.1 for the correction", "known_error": "This sort of defect wasn't checked systematically, but donors' levels deeper than 0.1 eV were 0.4 eV from measured ones on average, and anion vacancies' 0.6 eV; formation energies were 0.5 eV off for Schottky and Frenkel pairs, nearly all in halides, and a like calculation of neutral oxygen vacancies was 0.8 eV off."}, "notes": ["Only the nearest neighbours are listed, so longer bonds may be left out.", "The remaining notes are on the crystal's structure and ground state.", "A real form can lie above another if it is made at high pressure or temperature. DFT can also misrank two forms, as r²SCAN puts rutile above anatase, and hcp Co above bcc.", "The gap in r²SCAN is typically 20 to 30% too narrow, by our tests."], "caution": "Some of these results are doubtful; see the notes after them.", "values": {"stable_charges": null, "transition_levels": null, "formation_energy_with_fermi_level_at_valence_band_top_eV": null, "formation_energy_with_fermi_level_in_mid_gap_eV": null}, "structure": {"cell": {"a": 5.505, "b": 6.738, "c": 10.387, "beta": 117.03}, "sites": [["Ca", "4e", 0.017, 0.0023, 0.2985], ["Ca", "4e", 0.2952, 0.6562, 0.5688], ["Si", "4e", 0.3494, 0.2184, 0.5817], ["O", "4e", 0.1499, 0.1679, 0.1375], ["O", "4e", 0.2752, 0.1704, 0.9271], ["O", "4e", 0.2755, 0.5138, 0.0583], ["O", "4e", 0.3287, 0.7501, 0.3066]], "relaxed_in": "r²SCAN", "starting_structure": "a measured one from the Crystallography Open Database"}, "ground_state": {"method": "r²SCAN", "program": "our DFT code", "energy_above_hull_meV_per_atom": 14, "magnetic_order": "none"}, "notes_on_the_results": {"notes": ["Charges from +2 to −2 were calculated, in a supercell of 112 atoms whose images lie 11.5 Å apart. There, at one mean-value k-point, away from Γ, VASP relaxed 43 defect structures with PBEsol, and then, with r²SCAN, the best at each charge that the defect held. A relaxation stops, often at its first step in the second functional, once it is predicted to gain under 4 meV more in the first or 8 meV in the second, and that gain is counted. One that runs out of steps may have up to 50 meV left. The size correction (after Kumagai and Oba) uses a static permittivity of 11.0 to 13.6 by axis. Of two sites it is on the one that is lowest at a charge of −2, by 0.67 eV in PBEsol. Its other charges were started only there, and on another site its levels may differ.", "The band edges are HSE06's, by our DFT code, 6.6 eV apart. Aligned by the mean electrostatic potential, HSE06's valence-band top lies 0.80 eV below r²SCAN's, and its conduction-band bottom 0.20 eV above r²SCAN's, whose gap is 5.64 eV with the supercell's settings. Unless it is said below, a deep level stays put while those edges move, so its depth changes by that edge's shift.", "The defect's levels aren't settled, since at a charge of 0 a run didn't finish or didn't settle.", "The study goes on without counting those runs of the defect, so none of the numbers below is settled. As the Fermi level rises through the gap, the defect's charge goes from +2 to 0, then −1, then −2. (+2/0) lies 0.58 eV above the valence-band top and 6.06 eV below the conduction-band bottom. It takes more than one electron at once (negative U), and there the charge +1 lies 0.11 eV higher. (0/−1) lies 0.77 eV above the valence-band top and 5.87 eV below the conduction-band bottom. (−1/−2) lies 1.53 eV above the valence-band top and 5.11 eV below the conduction-band bottom.", "At a charge of −2, its 6 nearest O (at first 2.23 to 2.62 Å away) move by 0.1 to 0.3 Å outwards. At a charge of −1, with one unpaired electron and 84% of the atoms' spin on two O, its 6 nearest O (at first 2.23 to 2.62 Å away) move by 0.1 to 0.3 Å outwards. At a charge of 0, one O atom nearby moves 1.6 Å, and then has 1 O at 1.51 Å and 1 Si at 1.71 Å, while one other O atom moves 1.4 Å towards the site. At a charge of +2, one O atom nearby moves 3.2 Å, into the empty site, and then has 2 O at 1.42 to 1.53 Å.", "Formation energy, not settled: −0.33 eV with the Fermi level in mid-gap (2.85 eV at the valence-band top and −6.97 eV at the conduction-band bottom), under the conditions of growth that favour the defect most, with a chemical potential, counted from the element at 0 K, of −5.54 eV for Ca, in equilibrium with O₂ gas at 1000 K and 1 bar and solid Ca₈Si₅O₁₈ from the Materials Project. Under the conditions that favour it least, it costs 4.26 eV more. Where the energy is below zero, the defect would form until it had moved the Fermi level.", "At a charge of −1 the defect can capture an electron from the conduction-band bottom, which frees 5.11 eV. Its luminescence isn't settled, since its levels aren't, so these numbers are only for information. The atoms then move, by 2.7 amu^½ Å in mass-weighted distance, and give 1.51 eV to phonons, so the emission peaks at 3.60 eV. Of that relaxation, 0.39 eV is the correction for the cell's size, mostly for the ions' polarisation beyond it. The motion and its forces are only those within the cell. By the forces that set off that motion, the phonons' mean energy is 73 meV, and so the Huang–Rhys factor is 21. That makes the band 0.78 eV wide at half its height in the cold, and 0.83 eV at 300 K. The two states' parabolas cross 2.2 eV up, which is the classical barrier to capture without light. Any error in HSE06's gap passes into these energies.", "At a charge of 0 at least one starting structure didn't settle, or rearranged the whole cell, and is left out. At a charge of 0 or above, the vacancy's holes can bond the anions around it in many ways. So further starting structures brought those anions together, or moved one towards the empty site. The most promising new structures, if any, were also relaxed in r²SCAN, and count where it finds them clearly lower. A still lower one isn't ruled out. (+2/0) lies inside r²SCAN's own valence band, and is in the gap only if it really stays put while that edge moves to HSE06's.", "The remaining notes are on the crystal's structure and ground state.", "The crystal lies 14 meV per atom above another structure of this formula, a measured one (COD 9014595) in space group Pnma."]}, "run_times": {"this_property": ["Our DFT code, r²SCAN single point (28 atoms, 30 k-points): 12 s on 4 vCPUs (AMD EPYC).", "Our DFT code, HSE06 single point (28 atoms, 18 k-points): 55 s on 16 vCPUs (AMD EPYC).", "Our DFT code, r²SCAN single point with band energies (28 atoms, 72 k-points, bands at 4 k-points): 8 s on 16 vCPUs (AMD EPYC).", "Our DFT code, r²SCAN DFPT Γ-point phonons, permittivity and Born charges with their ground state (28 atoms, 30 k-points, further k-points of its own for the field's response): 61 s on 16 vCPUs (AMD EPYC).", "pydefect, finite-size charge corrections, 31 runs: 2 to 3 s each on 4 vCPUs, summing to 72 s.", "Its runs, timed or not, include those on the perfect crystal, and any on an element, but not those behind its hull of competing phases."]}}